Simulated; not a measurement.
{"formula": "YMo2Fe2", "space_group": "I4/mmm", "property": "Bader charges", "method": {"name": "r²SCAN, with Bader's analysis of the density", "program": "our DFT code", "known_error": "In our tests on over 100 crystals, our DFT code's and VASP's mean charges of an element differed by 0.01 e in the median, and by about 0.3 e at most, in perchlorates, where our DFT code's match a calculation with all the electrons."}, "notes": ["A Bader charge is not an oxidation state: in a salt it's usually smaller, and in an alloy it also counts how the atoms share the space.", "Our own script averages the atoms' charges, and gives any maximum of the density on a bond between two like atoms of a non-metal or metalloid to those atoms.", "Electrons between the atoms, as in an electride, count as an atom's unless the density has a maximum there.", "The remaining notes are on the crystal's structure and ground state.", "r²SCAN puts the magnetic metals Cr, Fe and Co too low in energy beside many of their compounds, so one that has been made can seem unstable, most of all where that element is among its competing phases.", "r²SCAN can give a metal moments that are too large, or that the real one lacks, and can choose the wrong order."], "structure": {"cell": {"a": 4.153, "c": 9.798}, "sites": [["Y", "2a", 0, 0, 0], ["Mo", "4d", 0, 0.5, 0.25], ["Fe", "4e", 0, 0, 0.3757]], "relaxed_in": "r²SCAN", "starting_structure": "a calculated one from the Alexandria database"}, "values": {"mean_charges_e": {"Y": 1.67, "Mo": 0.02, "Fe": -0.86}, "mean_basin_volumes_Å3": {"Y": 15.1, "Mo": 17.9, "Fe": 16.8}}, "ground_state": {"method": "r²SCAN", "program": "our DFT code", "energy_above_hull_meV_per_atom": 279, "magnetic_order": "antiferromagnetic"}, "run_times": {"this_property": ["Our DFT code, r²SCAN single point with Bader charges (5 atoms, 1,125 k-points, spin-polarised): 63 s on 4 vCPUs (AMD EPYC)."]}}